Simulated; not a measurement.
{"formula": "(H3O)2SiF6·2H2O", "space_group": "P2_1/c", "property": "band gap under pressure", "method": {"name": "r²SCAN+rVV10, from cells of slightly less and more volume with the shape and atoms relaxed, at 0 K", "program": "dft", "known_error": "In our tests of r²SCAN on nine mostly stiff crystals without moments, the gap's dE/d ln V was on average 1.0 eV from the measured one and its dE/dP 7 meV per GPa, though a soft crystal's error per GPa can be many times that."}, "notes": ["Its molecules, chains or layers are only weakly bound to one another, so the modulus, and any slope per GPa, is rough.", "The remaining notes are on the crystal's structure and ground state.", "In a crystal of molecules, the gap in r²SCAN+rVV10 was typically 35 to 45% narrower than by G₀W₀ in our tests."], "structure": {"cell": {"a": 5.916, "b": 9.765, "c": 6.307, "beta": 105.56}, "sites": [["H", "4e", 0.1715, 0.1142, 0.6519], ["H", "4e", 0.2147, 0.1234, 0.4131], ["H", "4e", 0.2587, 0.7344, 0.7595], ["H", "4e", 0.4054, 0.6367, 0.3581], ["H", "4e", 0.4269, 0.1929, 0.6352], ["Si", "2a", 0, 0, 0], ["O", "4e", 0.2939, 0.1117, 0.5717], ["O", "4e", 0.4078, 0.7193, 0.2713], ["F", "4e", 0.0388, 0.6031, 0.7262], ["F", "4e", 0.057, 0.1396, 0.1662], ["F", "4e", 0.2855, 0.5134, 0.5146]], "relaxed_in": "r²SCAN+rVV10", "starting_structure": "a calculated one from the Materials Project"}, "values": {"gap_slope_with_pressure_meV_per_GPa": 69.0, "gap_slope_with_log_volume_eV": -1.17, "least_direct_gap_slope_with_log_volume_eV": -1.14, "hydrostatic_bulk_modulus_GPa": 16.9}, "ground_state": {"method": "r²SCAN+rVV10", "program": "dft", "energy_above_hull_meV_per_atom": 0, "band_gap_eV": 7.33, "magnetic_order": "none"}, "notes_on_the_results": {"notes": ["With 2% less and more volume (steps of 0.02 in ln V), and the shape and atoms relaxed, the pressure changes by +0.35 and −0.33 GPa, which is a bulk modulus of 16.9 GPa. Each 1% of volume changes a by 0.21%, b by 0.19% and c by 0.45%, and the angles too.", "The r²SCAN+rVV10 gap changes by +24 meV when squeezed and by −22 meV when stretched, so dE/d ln V is −1.17 eV and dE/dP is 69.0 meV per GPa.", "The least direct gap changes by +23 meV when squeezed and by −22 meV when stretched, so its dE/d ln V is −1.14 eV and its dE/dP is 67.3 meV per GPa."]}, "run_times": {"this_property": ["r²SCAN+rVV10 relaxation in a fixed cell, 9 runs (42 atoms, 120 k-points): from 14 s (4 steps) to 47 s (7 steps) on 16 vCPUs, summing to 5.2 min.", "r²SCAN+rVV10 single point with band energies, 3 runs (42 atoms, bands at 79 k-points): from 7 s (32 k-points) to 24 s (36 k-points) on 16 vCPUs, summing to 54 s.", "Together these used 98 vCPU-minutes."]}}